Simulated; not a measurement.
{"formula": "NaLi2NpBr8", "space_group": "P-1", "property": "magnetic ordering temperature, exchange couplings and magnons", "method": {"name": "r²SCAN+U (U = 1 eV on Np) fit to collinear orders' energies, with a classical Monte Carlo", "program": "The DFT code and UppASD 6.0.2", "known_error": "Our tests had too few crystals with such spins to give its error."}, "notes": ["The couplings are from the energies of collinear orders, with the relaxed crystal held. 14 runs were made, in cells of up to 24 atoms. The k-meshes have 30 to 36 points.", "The Curie–Weiss temperature is much rougher than an ordering temperature, and can have the wrong sign where couplings compete.", "With the same couplings, quantum spins S would have mean-field and Curie–Weiss temperatures (S + 1)/S times as large as these classical ones.", "With a U the couplings and magnons may still be too strong. Classical spins order too low, which can hide that in the temperature.", "The remaining notes are on the crystal's structure and ground state.", "The ground state's moments on neptunium are the spins alone, without the orbital moments that spin–orbit coupling brings. The real moments on neptunium, and their order, may be quite different, or they may vanish.", "r²SCAN+U can choose the wrong magnetic order, or give one to a crystal that really has none."], "caution": "Some of these results are doubtful; see the notes after them.", "values": {"neel_temperature_K": null}, "structure": {"cell": {"a": 6.687, "b": 6.99, "c": 8.594, "alpha": 74.37, "beta": 92.62, "gamma": 79.01}, "sites": [["Na", "1a", 0, 0, 0], ["Li", "2i", 0.4516, 0.3615, 0.1607], ["Np", "1b", 0, 0, 0.5], ["Br", "2i", 0.0999, 0.2524, 0.2189], ["Br", "2i", 0.1473, 0.2148, 0.6751], ["Br", "2i", 0.3677, 0.7458, 0.5414], ["Br", "2i", 0.4016, 0.7364, 0.072]], "relaxed_in": "r²SCAN+U (U = 1 eV on Np)", "starting_structure": "a calculated one from the Alexandria database"}, "ground_state": {"method": "r²SCAN+U", "program": "dft", "energy_above_hull_meV_per_atom": 105, "magnetic_order": "antiferromagnetic"}, "notes_on_the_results": {"notes": ["The fit is too poor for any of the figures below to be given as a value. Such a misfit comes from couplings of more than two spins, from orbitals that are filled differently in different orders, or from longer couplings than could be fitted.", "They are fitted to E = −Σ J e·e over pairs of unit vectors, so a positive J favours parallel spins. There are 4 couplings, out to 8.7 Å, which take in those of longer bonds. Of the couplings, 3 are too small to tell from none, and taken as none. The fit misses the energies by 0.43 meV per spin, where those energies span 1.6 meV per spin. The spins are Np 2.0 μB, as their shares of the net moment when all are parallel. Spin–orbit coupling is left out, and the functional describes the f moments of Np badly, so what follows may be far from the truth.", "The chief couplings in meV, each with the first atom's number of such neighbours and how their spins lie: Np–Np −0.50 (2 at 6.69 Å, opposed).", "All of one atom's couplings add up to: Np +1.00 meV. In such a sum each counts as positive where it favours this order. In the model, parallel spins lie 1.00 meV per spin above this order, with the structure held.", "In the model this order is stable against every small turn, so no spiral, canting or other order lies lower.", "In a classical Monte Carlo (UppASD) it orders at 0.13 K, against 3.9 K in mean field. Its couplings of over a twentieth of the strongest join the spins only into chains. The Monte Carlo's figure then rests on what little holds the order together, and on the shape of the sample that was simulated, so it isn't given as a value. Whether and where the real crystal orders would also depend on quantum fluctuations and on the anisotropy, which is left out. The Curie–Weiss temperature is −3.9 K for these classical spins.", "Magnons, by UppASD's linear spin-wave theory without anisotropy: their band is 1.00 meV wide, and long waves travel at 1.0 km/s in the fastest direction. The long waves' speed in the slowest direction couldn't be settled."]}, "run_times": {"this_property": ["r²SCAN+U single point, 14 runs (24 atoms, spin-polarised): from 56 s to 3.0 min (both of those: 32 k-points) on 16 vCPUs (Intel Xeon), summing to 29 min.", "UppASD, classical Heisenberg Monte Carlo temperature scan with the model's ground state and spin waves (2 spins and 2 couplings per cell, supercells of some thousands of spins): 27 s on 16 vCPUs (AMD EPYC).", "Together these used 7.8 vCPU-hours."]}}